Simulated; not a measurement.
{"formula": "MgCdTe2", "space_group": "P-4m2", "property": "Seebeck coefficient against doping and temperature", "of": {"carriers": "holes"}, "method": {"name": "Boltzmann equation at a constant relaxation time, on HSE06's bands with spin–orbit coupling, as our own script fitted them to its levels and r²SCAN's", "program": "The DFT code and BoltzTraP2 26.3.1"}, "notes": ["BoltzTraP2 interpolated the bands from 130 k-points that symmetry leaves distinct, and misses further points near the edges by about 1 meV.", "Each mass is that of one parabolic band with as many holes and the same conductivity or Seebeck coefficient.", "The values without an axis are for grains of all orientations side by side.", "While one sign of carrier conducts, the coefficient depends on how the relaxation time changes with energy, and not on its length. The second set of values has scattering in proportion to the density of states, which in doped crystals missed measurements by more, nearly always falling short, and sometimes had the wrong sign.", "The highest power factor is sought among the dopings of 10¹⁷ to 10²¹ per cm³ that give the coefficient the carriers' own sign, and leave the Fermi level within 0.5 eV of the gap.", "Doping only moves the Fermi level in the static crystal's bands, which is crude at 10²¹ per cm³. Phonon drag and polarons are left out, and whether the crystal can be so doped or so heated isn't calculated.", "The remaining notes are on the crystal's structure and ground state.", "The gap in r²SCAN+rVV10 is typically 20 to 30% too narrow, by our tests.", "With spin–orbit coupling a gap in r²SCAN+rVV10 is usually too narrow, so it needn't be nearer the real one than the gap without."], "caution": "Some of these results are doubtful; see the notes after them.", "structure": {"cell": {"a": 4.589, "c": 6.454}, "sites": [["Mg", "1a", 0, 0, 0], ["Cd", "1c", 0.5, 0.5, 0.5], ["Te", "2g", 0, 0.5, 0.2445]], "relaxed_in": "r²SCAN+rVV10", "starting_structure": "a calculated one from the Materials Project"}, "values": {"net_doping_per_cm3": [1e+18, 1e+19, 1e+20, 1e+21], "seebeck_coefficient_microvolt_per_K": {"300 K": [502, 308, 135, 39], "600 K": [601, 404, 215, 78], "900 K": [660, 463, 270, 112]}, "seebeck_coefficient_with_scattering_by_density_of_states_microvolt_per_K": {"300 K": [415, 231, 91, 15], "600 K": [532, 336, 157, 34], "900 K": [591, 394, 204, 54]}, "seebeck_coefficient_by_axis_microvolt_per_K": {"a": {"300 K": [500, 307, 135, 39], "600 K": [601, 404, 215, 78], "900 K": [661, 464, 271, 114]}, "c": {"300 K": [505, 310, 134, 39], "600 K": [601, 403, 214, 77], "900 K": [659, 461, 268, 108]}}, "conductivity_over_relaxation_time_1e18_per_ohm_m_s": {"300 K": [0.039, 0.39, 3.8, 32], "600 K": [0.037, 0.37, 3.7, 32], "900 K": [0.035, 0.35, 3.5, 30]}, "conductivity_over_relaxation_time_by_axis_1e18_per_ohm_m_s": {"a": {"300 K": [0.04, 0.4, 3.9, 33], "600 K": [0.038, 0.38, 3.7, 32], "900 K": [0.036, 0.36, 3.5, 31]}, "c": {"300 K": [0.038, 0.38, 3.8, 31], "600 K": [0.036, 0.36, 3.6, 30], "900 K": [0.034, 0.34, 3.3, 29]}}, "fermi_level_below_the_valence_band_top_eV": {"300 K": [-0.08, -0.01, 0.07, 0.3], "600 K": [-0.22, -0.1, 0.04, 0.28], "900 K": [-0.39, -0.21, -0.02, 0.26]}, "conductivity_mass_in_electron_masses": {"300 K": [0.72, 0.72, 0.73, 0.87], "600 K": [0.76, 0.76, 0.77, 0.89], "900 K": [0.8, 0.8, 0.82, 0.93]}, "seebeck_mass_in_electron_masses": {"300 K": [1.1, 1.1, 1.1, 1.3], "600 K": [1.1, 1.2, 1.2, 1.3], "900 K": [1.2, 1.2, 1.2, 1.4]}, "highest_power_factor_over_relaxation_time_1e10_W_per_m_K2_s": {"300 K": 7.0, "600 K": 20, "900 K": 38}, "doping_at_that_power_factor_per_cm3": {"300 K": 1e+20, "600 K": 4e+20, "900 K": 9e+20}, "seebeck_coefficient_at_that_power_factor_microvolt_per_K": {"300 K": 130, "600 K": 123, "900 K": 118}, "gap_of_these_bands_eV": 2.09}, "ground_state": {"method": "r²SCAN+rVV10", "program": "dft", "energy_above_hull_meV_per_atom": 3, "magnetic_order": "none"}, "notes_on_the_results": {"notes": ["The bands are r²SCAN's, corrected by a fit to HSE06's own levels at 58 k-points. Near the edges the fit misses a point that is left out of it by about 1 meV, on average.", "The bands have a gap of 2.09 eV, against a gap of 1.80 eV in r²SCAN with spin–orbit coupling.", "Within 0.3 eV of their top, the valence bands have maxima at Γ (one valley) and at Γ (one valley, 0.03 eV lower)."], "on_the_method": {"known_error": "In our only tests with gaps over 1 eV in r²SCAN, on three oxides and TiCoSb, whose gaps reach 2.2 eV, it fell short of all 14 measured coefficients, typically by a third."}}, "run_times": {"this_property": ["r²SCAN single point, 2 runs (4 atoms): 6 s (64 k-points) and 6 s (256 k-points) on 4 vCPUs (AMD EPYC).", "r²SCAN single point with band energies, 2 runs (4 atoms, 64 k-points): 6 s (bands at 3 k-points) and 9 s (bands at 66 k-points) on 4 vCPUs (AMD EPYC).", "r²SCAN+SOC single point with band energies, 6 runs (4 atoms, 64 k-points): from 18 s (bands at 10 k-points) to 32 s (bands at 15 k-points) on 4 vCPUs, summing to 2.6 min.", "Gaussian-process model of a hybrid's correction to the bands, 3 runs: 1 to 2 s each on 4 vCPUs (Intel Xeon), summing to 4 s.", "HSE06+SOC single point with band energies, 2 runs (4 atoms, 32 k-points, light settings): 87 s (bands at 20 k-points) and 1.8 min (bands at 28 k-points) on 16 vCPUs (AMD EPYC).", "BoltzTraP2, band interpolation and Boltzmann transport (4 atoms, 12 bands, 130 irreducible k-points): 12 s on 4 vCPUs (Intel Xeon).", "BoltzTraP2, band interpolation and search for valleys (4 atoms, 12 bands, 130 irreducible k-points): 11 s on 4 vCPUs (Intel Xeon).", "Together these used 66 vCPU-minutes."]}}